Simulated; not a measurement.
{"formula": "Ba2ScGaO5", "space_group": "Imma", "property": "relaxed structure and formation energy", "method": {"name": "r²SCAN", "program": "dft", "known_error": "On oxides and halides in our tests, it missed measured formation enthalpies by 0.07 eV per atom and volumes by 1% on average. Its competing phases and elements may have used one too. Put on one zero, their energies agreed within 0.13 meV per atom in nine of ten, but about one magnetic run in fifty ended in another state."}, "notes": ["A learned potential took the relaxation's first steps, and DFT finished it. No distortion of lower symmetry was looked for, except any that an order of spins or orbitals brings, so the crystal may be unstable against one.", "The hull is built from a list of measured and predicted phases of these elements, in the same method. Most of those were relaxed by a learned potential and then loosely by DFT, which in a few left the potential's cell as it was.", "In our tests the cohesive energies of 22 transition metals missed by 0.4 eV per atom on average, and a compound carries its elements' errors in proportion.", "A label such as O1 counts that element's sites, in the structure's order.", "The formation energy is relative to bcc Ba, hcp Sc (ferromagnetic in r²SCAN, unlike the real metal; the moments lower that metal by about 40 meV per Sc atom), α-Ga and O₂ molecules.", "The gap in r²SCAN is typically 20 to 30% too narrow, by our tests."], "values": {"formation_energy_eV_per_atom": -3.032, "energy_above_hull_meV_per_atom": 11, "cohesive_energy_eV_per_atom": 5.83, "band_gap_eV": 3.4, "gap_is_direct": true, "least_direct_gap_eV": 3.4, "density_g_per_cm3": 5.67, "volume_Å3_per_atom": 15.27, "magnetic_order": "none", "dimensions_of_bonding": 3, "is_polar": false, "nearest_neighbours_Å": {"Ga–O": 1.82, "Sc–O": 2.12, "Ba–O": 2.65}, "neighbours": {"Ba": "9 O at 2.65 to 3.00 Å [1 more O at 3.45 Å]", "Sc": "6 O (4 at 2.12 and 2 at 2.23 Å) [ScO₆ octahedron]", "Ga": "4 O (2 at 1.82 and 2 at 1.86 Å) [GaO₄ tetrahedron, angles 105 to 130°]", "O1": "2 Ga at 1.86 Å (180° apart) and 4 Ba at 2.94 Å", "O2": "2 Sc at 2.12 Å (172° apart) and 4 Ba (2 at 2.71 and 2 at 2.88 Å)", "O3": "1 Ga at 1.82 Å, 1 Sc at 2.23 Å (Ga–O–Sc 145°) and 3 Ba (1 at 2.65 and 2 at 3.00 Å)"}, "shortest_distances_of_other_pairs_Å": {"Ba–Ga": 3.35, "Ba–Sc": 3.47, "Ba–Ba": 3.65, "Ga–Ga": 3.72, "Sc–Ga": 3.87}, "lowest_mixture_of_other_formulas": [{"formula": "Ba6Sc2Ga4O15", "space_group": "P2/c", "share_of_atoms": 0.75, "formation_energy_eV_per_atom": -2.881, "structure_is_by_analogy": true}, {"formula": "Ba3Sc4O9", "space_group": "R-3", "share_of_atoms": 0.148, "formation_energy_eV_per_atom": -3.522, "structure_is_by_analogy": true}, {"formula": "Ba3Sc2O6", "space_group": "I4/mmm", "share_of_atoms": 0.102, "formation_energy_eV_per_atom": -3.325, "structure_is_from": "OQMD"}], "energy_above_that_mixture_meV_per_atom": -11}, "structure": {"cell": {"a": 5.903, "b": 15.39, "c": 6.053}, "sites": [["Ba", "8h", 0, 0.1185, 0.5038], ["Sc", "4a", 0, 0, 0], ["Ga", "4e", 0, 0.25, 0.0629], ["O", "4c", 0.25, 0.25, 0.25], ["O", "8g", 0.25, 0.0099, 0.25], ["O", "8h", 0, 0.1426, 0.9369]], "relaxed_in": "r²SCAN", "before_relaxation": {"source": "a guess, made by putting other elements into another crystal's structure, and relaxing or resizing it with learned potentials", "space_group": "Imma", "cell": {"a": 5.904, "b": 15.425, "c": 6.045}, "sites": [["Ba", "8h", 0, 0.1186, 0.504], ["Sc", "4a", 0, 0, 0], ["Ga", "4e", 0, 0.25, 0.0613], ["O", "4c", 0.25, 0.25, 0.25], ["O", "8g", 0.25, 0.0103, 0.25], ["O", "8h", 0, 0.1427, 0.9353]]}}, "notes_on_the_results": {"notes": ["Through its 9 O, Ba shares faces with 3 Ba and 3 Sc, edges with 3 Ba, 1 Sc and 3 Ga, and corners with 8 Ba and 1 Ga. Through its 6 O, Sc shares faces with 6 Ba, edges with 2 Ba, and corners with 4 Sc (Sc–O–Sc 172°) and 2 Ga. Through its 4 O, Ga shares edges with 6 Ba, and corners with 2 Ba, 2 Sc and 2 Ga (Ga–O–Ga 180°).", "The crystal lies 11 meV per atom above another structure of this formula, one from our own calculations in space group Cmcm. That structure has a formation energy of −3.043 eV per atom and 15.3 Å³ per atom, and is listed with 18 atoms in its primitive cell. On its own mesh of k-points, that structure's gap is 3.8 eV in r²SCAN.", "The relaxed crystal is itself among the listed phases, one built by analogy with a form of Sr₂ScGaO₅.", "No moments survive from a start with parallel spins.", "The band gap is direct, at Γ."]}, "run_times": {"relaxation_and_ground_state": ["The learned potential PET-MAD, first guess at the structure, which DFT may not use (18 atoms): 16 s on 4 vCPUs (AMD EPYC).", "r²SCAN single point, 2 runs (18 atoms): 15 s (32 k-points, spin-polarised) and 21 s (147 k-points) on 4 vCPUs (AMD EPYC).", "r²SCAN relaxation (18 atoms, 32 k-points, 5 steps): 20 s on 4 vCPUs (AMD EPYC).", "r²SCAN single point with band energies (18 atoms, 32 k-points, bands at 60 k-points): 10 s on 16 vCPUs (AMD EPYC).", "r²SCAN single point with band energies (18 atoms, 32 k-points, bands at 4 k-points): 10 s on 4 vCPUs (AMD EPYC).", "Together these used 8.1 vCPU-minutes."]}}